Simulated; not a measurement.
{"formula": "C3H3MnNaO6", "space_group": "P2_13", "property": "band gap", "method": {"name": "HSE06, without phonons or spin–orbit coupling", "program": "dft"}, "notes": ["HSE06's band edges were sought on its k-mesh, at points where the ground state's bands lie at or near their edges, and where its own levels pointed to a narrower gap. So a place that symmetry doesn't fix is usually taken from those bands, and is only rough.", "Excitations within a partly filled d shell can absorb light far below this gap.", "Coordinates of k are in the reciprocal axes of the conventional cell.", "The remaining notes are on the crystal's structure and ground state.", "r²SCAN+U+rVV10 can choose the wrong magnetic order, or give one to a crystal that really has none."], "caution": "The crystal's structure or ground state is in some doubt; see the notes after the results.", "structure": {"cell": {"a": 9.063}, "sites": [["Na", "4a", 0.0603, 0.0603, 0.0603], ["Mn", "4a", 0.6236, 0.6236, 0.6236], ["H", "12b", -0.0031, 0.9346, 0.7125], ["C", "12b", 0.0203, 0.2096, 0.3896], ["O", "12b", 0.0403, 0.0947, 0.3155], ["O", "12b", 0.0472, 0.8228, 0.1535]], "relaxed_in": "r²SCAN+U+rVV10 (U = 1.7 eV on Mn)", "starting_structure": "a measured one from the Crystallography Open Database"}, "values": {"band_gap_eV": 5.03, "gap_type": "direct", "valence_top_at": "near k = (0.49, 0.29, 0.48)", "conduction_bottom_at": "near k = (0.49, 0.29, 0.48)", "least_direct_gap_eV": 5.03, "sizes_of_the_largest_moments_within_atomic_spheres_μB": {"Mn": 4.31}}, "ground_state": {"method": "r²SCAN+U+rVV10", "program": "dft", "energy_above_hull_meV_per_atom": 138, "band_gap_eV": 3.83, "magnetic_order": "antiferromagnetic", "kind_of_order_is_decided_in_this_method": false}, "notes_on_the_results": {"notes": ["The conduction bands are as low at M, to within 0.01 eV.", "The remaining notes are on the crystal's structure and ground state.", "Its volume ends 7% smaller than in the measured structure from which it began.", "The magnetic order is undecided, since the lowest states are too close to rank with confidence.", "The gap depends on the order: in r²SCAN+U+rVV10 and on the same k-points, another state, with a net moment of 5.0 μB per formula unit, has a gap that is 0.09 eV narrower."], "on_the_method": {"known_error": "We have no test on such salts of divalent manganese, and in our tests on ten ionic halides without moments, to which it gave 4 to 6 eV, HSE06 was 1.1 to 2.6 eV narrower than the measured band gap."}}, "run_times": {"this_property": ["HSE06 single point with band energies (56 atoms, 2×2×2 k-mesh, bands at 2 k-points, spin-polarised): 56 s on 32 vCPUs (AMD EPYC)."]}}